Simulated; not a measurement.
{"property": "formation energy and charge levels of a defect in a 2D semiconductor or insulator", "host": "monolayer WS₂ (2H)", "formula": "WS2", "defect": "Sn on a site of W", "symbol": "Sn_W", "series": ["Atoms on a site of W, in monolayer WS₂, with what is put in changing", "Monolayers with Sn on the site of a cation, with the host changing", "Sn_W in monolayer WS₂, with the biaxial strain changing"], "method": "Plane-wave PAW DFT in our DFT code, on a free-standing monolayer that repeats only in its plane, with no symmetry and no vibrations. r²SCAN+rVV10 made 65 rough relaxations in a cell of 48 sites at one k-point, from different sites, remade bonds, random moves and net spins, and from the lowest neutral shapes among 120 relaxations in the learned potential PET-MAD and in another. r²SCAN+rVV10 relaxed the lowest few at each charge in the main cell of 108 sites at Γ, and HSE06, which has no dispersion here, relaxed the lowest few of those, and each charge's shape at the next. r²SCAN+rVV10 also tried HSE06's lowest. rev-vdW-DF2 relaxed only r²SCAN+rVV10's lowest, or failing that HSE06's. Each of these three functionals has its own lattice, which is held. Forces were brought under 0.025 eV/Å. The charges from −2 to +2 were tried. The screened hybrid is a single point on HSE06's structure. It is r²SCAN with a share of exact exchange that follows the sheet's calculated screening, from 7% at short range to 100% at long range. Spin–orbit coupling is only in the values that name it, which are single points with any moment along the normal. Each listed charge's lowest state in the main cell was tested by our DFT code's search for lower electronic states. A charged cell is corrected to a lone defect by our own form of the dielectric-slab correction (after Komsa and others, Phys. Rev. X 4, 031044), with r²SCAN+rVV10's static polarisabilities and the far atoms' potentials. The large cell has 243 sites.", "lab_check_and_known_error": "This kind missed its lab check for levels, sites and ionisation energies, and passed it for the type of doping. The levels were measured by tunnelling in Mo and W dichalcogenides on substrates, while these sheets are free, and are themselves uncertain by 0.1 to 0.35 eV. With spin–orbit shifts added, HSE06's one-electron levels missed 21 measured depths by 0.30 eV on average (14% of the gap, against a mark of 10%), mostly by being shallower, and ordered 87% of clearly different pairs rightly. Its charge transition levels missed 12 by 0.29 eV (15%), the screened hybrid's by 0.27 (14%), and both ordered only 55% rightly. HSE06 had the measured type of doping in 24 of 26 cases, and the site, shape or spin in 10 of 14, some of them measured on thicker crystals, and two hosts' ionisation energies missed by 3% on average. Before doubtful measurements were set aside those were 25 of 29, 10 of 15 and, for three hosts, 6%. No formation energy was checked against a measurement. In r²SCAN+rVV10, and mostly in Mo and W dichalcogenides, a cell about twice as large moved formation energies and levels by 0.02 eV on average (under 1% of the mean energy or gap), though a shallow carrier's can move by 0.2. In that functional VASP repeated 49 formation energies to 0.02 eV on average (0.7% of their mean size), and 99 levels to under 0.01 eV (0.3% of the gap). In 59 cases from across this kind, a search with three times the starts found an HSE06 state that was over 0.1 eV lower (4% of a typical gap) at 10 of 195 charges, by up to 0.85 eV, though at none in a Mo or W dichalcogenide.", "definitions": "A defect counts as named while its guests stay near their sites and no other atom leaves its own by most of a bond. Other defects of the same atoms, such as swaps, weren't searched in full. Charge transition levels are thermodynamic, between the lowest shapes and spins found at each charge, and include the weakly screened energy of charging a sheet in vacuum. Of the band gaps, only the screened hybrid's and G₀W₀'s have that energy too, so a level just beyond another method's edge (a negative depth) can be inside a free sheet's gap. The screened hybrid's depths can be a few tenths of an eV too large, as its gap is mostly wider than G₀W₀'s and lacks spin–orbit coupling. A substrate or a dielectric would narrow the gap, and make donors and acceptors shallower. A carrier spreads over the cell if its mean weight on the outer half of the atoms is over 60% of that on all. A charge that is only such a carrier isn't counted, and a method that doesn't hold a charge has no value for its levels. A defect that is positive at mid-gap acts as a donor, and one that is negative as an acceptor, while a neutral one may still be a deep trap. There two charges are given where a level lies within 0.1 eV, and a neutral defect's spread carrier counts as given up. The screening length is 2π times the in-plane polarisability. One-electron levels are Kohn–Sham eigenvalues above that method's valence band, aligned by the far atoms with no charge correction. They're among the ten bands on either side of the last filled one, less those that spread over the cell. Without spin or spin–orbit coupling each holds two electrons. HSE06's solid reservoirs have r²SCAN+rVV10's cells, which are scaled to its own minimum unless they hold layers, chains or molecules. In a limit that is rich in one of the host's elements, the monolayer sets the other's, and no further compound is considered. A method in which the monolayer is unstable against its elements has no such limits. Heights count from the bent sheet, and nearest atoms are in Å from the defect's middle, with z along the normal. Moments are Hirshfeld's. A small v is a vacancy.", "notes": ["Sn_W(+1) has another spin within 0.05 eV in HSE06, so its spin is undecided.", "Sn_W(+1) ended with other moments in r²SCAN+rVV10 with spin–orbit coupling than it started with.", "Sn_W(0) is counted, in r²SCAN+rVV10 and the runs that start from it, with a net spin of 0 μB.", "Sn_W(0) has another spin within 0.05 eV in HSE06, so its spin is undecided.", "In r²SCAN+rVV10 the level to the charge +2 lies well inside the valence band, and isn't listed."], "host_values": {"lattice_constants_Å": {"HSE06": [3.159], "r²SCAN+rVV10": [3.17], "rev-vdW-DF2": [3.173]}, "bonds_in_HSE06_Å": {"W–S": [2.4]}, "band_gap_eV": {"HSE06": 2.36, "screened hybrid": 2.93, "r²SCAN+rVV10": 1.97, "rev-vdW-DF2": 1.86, "r²SCAN+rVV10 with spin–orbit coupling": 1.71, "G₀W₀ from r²SCAN, on HSE06's structure": 2.7}, "valence_band_from_the_vacuum_eV": {"HSE06": -6.11, "screened hybrid": -6.43, "r²SCAN+rVV10": -5.95, "rev-vdW-DF2": -5.93, "r²SCAN+rVV10 with spin–orbit coupling": -5.72}, "static_screening_length_in_r²SCAN+rVV10_Å": 37.7, "formation_energy_eV_per_formula_unit": {"HSE06": -2.74, "r²SCAN+rVV10": -2.55, "rev-vdW-DF2": -2.49}}, "formation_energy_when_neutral_eV": {"caution": "Some of these results are doubtful; see the notes after them.", "from α-Sn and bcc W": {"HSE06": 5.74, "r²SCAN+rVV10": 5.31, "rev-vdW-DF2": 5.38, "r²SCAN+rVV10 in the large cell": 5.29}, "on the two limits": "They are lower bounds, since a guest's own compounds with the host's elements may form first, which can raise them by several eV.", "W-rich, with Sn from α-Sn": {"HSE06": 5.74, "r²SCAN+rVV10": 5.31, "rev-vdW-DF2": 5.38}, "S-rich, with Sn from α-Sn": {"HSE06": 3.0, "r²SCAN+rVV10": 2.76, "rev-vdW-DF2": 2.89}, "notes_on_the_results": {"caution": ["At the charge 0, r²SCAN+rVV10 has another shape or spin than HSE06, and rev-vdW-DF2 starts from that."]}}, "charge_with_the_Fermi_level_at_mid_gap": {"HSE06": "0 or -1", "screened hybrid": "0 or -1", "r²SCAN+rVV10": "0 or -1", "rev-vdW-DF2": "0 or -1"}, "charges_stable_within_the_gap": {"HSE06": [1, 0, -1, -2], "screened hybrid": [1, 0, -1, -2]}, "charge_transition_levels": [{"transition": "(+1/0)", "caution": "Some of these results are doubtful; see the notes after them.", "from_the_vacuum_eV": {"HSE06": -5.8, "screened hybrid": -5.81, "r²SCAN+rVV10": -5.8, "rev-vdW-DF2": -5.88, "r²SCAN+rVV10 with spin–orbit coupling": -5.78, "r²SCAN+rVV10 in the large cell": -5.84}, "above_the_valence_band_eV": {"HSE06": 0.31, "screened hybrid": 0.62, "r²SCAN+rVV10": 0.15, "rev-vdW-DF2": 0.05, "r²SCAN+rVV10 with spin–orbit coupling": -0.06, "r²SCAN+rVV10 in the large cell": 0.11}, "below_the_conduction_band_eV": {"HSE06": 2.05, "screened hybrid": 2.31, "r²SCAN+rVV10": 1.82, "rev-vdW-DF2": 1.82, "r²SCAN+rVV10 with spin–orbit coupling": 1.77, "r²SCAN+rVV10 in the large cell": 1.86}, "notes_on_the_results": {"caution": ["At the charge 0, r²SCAN+rVV10 has another shape or spin than HSE06, and rev-vdW-DF2 starts from that."]}}, {"transition": "(0/-1)", "caution": "Some of these results are doubtful; see the notes after them.", "from_the_vacuum_eV": {"HSE06": -4.86, "screened hybrid": -4.88, "r²SCAN+rVV10": -4.87, "rev-vdW-DF2": -4.98, "r²SCAN+rVV10 with spin–orbit coupling": -4.85, "r²SCAN+rVV10 in the large cell": -4.88}, "above_the_valence_band_eV": {"HSE06": 1.25, "screened hybrid": 1.56, "r²SCAN+rVV10": 1.08, "rev-vdW-DF2": 0.95, "r²SCAN+rVV10 with spin–orbit coupling": 0.87, "r²SCAN+rVV10 in the large cell": 1.07}, "below_the_conduction_band_eV": {"HSE06": 1.11, "screened hybrid": 1.37, "r²SCAN+rVV10": 0.89, "rev-vdW-DF2": 0.91, "r²SCAN+rVV10 with spin–orbit coupling": 0.84, "r²SCAN+rVV10 in the large cell": 0.9}, "notes_on_the_results": {"caution": ["At the charge 0, r²SCAN+rVV10 has another shape or spin than HSE06, and rev-vdW-DF2 starts from that."]}}, {"transition": "(-1/-2)", "from_the_vacuum_eV": {"HSE06": -3.95, "screened hybrid": -3.97, "r²SCAN+rVV10": -3.98, "rev-vdW-DF2": -4.04, "r²SCAN+rVV10 with spin–orbit coupling": -3.96, "r²SCAN+rVV10 in the large cell": -3.98}, "above_the_valence_band_eV": {"HSE06": 2.16, "screened hybrid": 2.46, "r²SCAN+rVV10": 1.98, "rev-vdW-DF2": 1.89, "r²SCAN+rVV10 with spin–orbit coupling": 1.76, "r²SCAN+rVV10 in the large cell": 1.98}, "below_the_conduction_band_eV": {"HSE06": 0.2, "screened hybrid": 0.46, "r²SCAN+rVV10": 0.0, "rev-vdW-DF2": -0.03, "r²SCAN+rVV10 with spin–orbit coupling": -0.05, "r²SCAN+rVV10 in the large cell": 0.0}}], "agreement_of_the_methods": "HSE06, r²SCAN+rVV10 and rev-vdW-DF2 agree on the sign of the formation energy from the elements, and span 0.43 eV, or 7% of the largest. HSE06, screened hybrid, r²SCAN+rVV10 and rev-vdW-DF2 agree on its charge at mid-gap, though a level lies close to there. From the vacuum, the 4 functionals' (+1/0) levels span 0.08 eV, or 3% of HSE06's gap. From the vacuum, the 4 functionals' (0/-1) levels span 0.12 eV, or 5% of HSE06's gap. From the vacuum, the 4 functionals' (-1/-2) levels span 0.09 eV, or 4% of HSE06's gap.", "states": [{"charge": 1, "method": "HSE06", "net_spin_μB": 3, "structure": "One Sn lies on a site of W, with 6 S at 2.52 Å and 6 W at 3.28 Å.", "largest_moments_μB": ["W 0.34", "W 0.34", "W 0.34", "W 0.34", "W 0.34", "W 0.34", "Sn 0.13"], "Bader_charges_e": ["Sn +1.64"], "one_electron_levels_in_the_gap_eV": {"HSE06": ["0.02: up, filled, 63% on W, 33% on S", "2.02: up, empty, 73% on W, 26% on S", "2.09: up, empty, 56% on S, 29% on W, 15% on Sn", "0.94 (×2): down, empty, 59% on W, 37% on S", "1.12: down, empty, 66% on W, 28% on S, 6% on Sn", "2.23: down, empty, 57% on S, 30% on W, 12% on Sn"], "r²SCAN+rVV10 with spin–orbit coupling": ["0.03: filled", "0.36: empty", "0.40: empty", "0.48: empty", "1.48: empty", "1.52: empty", "1.57: empty"]}, "charge_correction_eV": 0.76, "nearest_atoms": ["Sn 0.00 0.00 0.00", "S 1.71 -0.99 -1.57", "S 1.71 -0.99 1.57", "S 0.00 1.98 1.57", "S 0.00 1.98 -1.57", "S -1.71 -0.99 1.57", "S -1.71 -0.99 -1.57", "W -1.62 2.86 0.00", "W 1.67 -2.83 0.00", "W 3.29 -0.03 0.00", "W 1.62 2.86 0.00", "W -3.28 -0.03 0.00", "W -1.66 -2.83 0.00"], "next_states_found": [{"higher_by_eV": {"HSE06": 0.02}, "net_spin_μB": 1, "structure": "One Sn lies on a site of W, with 6 S at 2.52 Å and 6 W at 3.28 Å. Its moments are opposed (a broken-symmetry state), so this isn't a true gap between multiplets."}]}, {"charge": 0, "method": "HSE06", "net_spin_μB": 2, "structure": "One Sn lies 0.06 Å sideways from a site of W, with 6 S at 2.50 (×4) and 2.57 (×2) Å and 6 W at 3.20 (×2), 3.28 (×2) and 3.34 (×2) Å.", "largest_moments_μB": ["W 0.36", "W 0.36", "W 0.31", "W 0.31", "Sn 0.09"], "Bader_charges_e": ["Sn +1.66"], "one_electron_levels_in_the_gap_eV": {"HSE06": ["0.17 (×2): up, filled, 64% on W, 34% on S", "0.39: up, filled, 63% on W, 33% on S", "2.18: up, empty, 71% on W, 28% on S", "2.23: up, empty, 53% on S, 34% on W, 12% on Sn", "0.42: down, filled, 61% on W, 36% on S", "1.13: down, empty, 59% on W, 38% on S", "1.20: down, empty, 65% on W, 29% on S, 5% on Sn", "2.32: down, empty, 54% on S, 35% on W, 11% on Sn"], "r²SCAN+rVV10 with spin–orbit coupling": ["0.25 (×2): filled", "0.56 (×2): empty", "1.60 (×2): empty"]}, "nearest_atoms": ["Sn 0.00 0.00 0.00", "S -0.07 1.94 1.58", "S -0.07 1.94 -1.58", "S 1.64 -1.02 1.58", "S 1.65 -1.03 -1.58", "S -1.77 -1.02 1.56", "S -1.77 -1.02 -1.56", "W 3.20 0.00 0.00", "W 1.60 2.77 0.00", "W 1.62 -2.85 0.00", "W -1.66 2.83 0.00", "W -3.34 -0.07 0.00", "W -1.73 -2.86 0.00"], "next_states_found": [{"higher_by_eV": {"HSE06": 0.0}, "net_spin_μB": 0, "structure": "One Sn lies 0.07 Å sideways from a site of W, with 6 S at 2.50 (×4) and 2.57 (×2) Å and 6 W at 3.20 (×2), 3.27 (×2) and 3.34 (×2) Å. Its moments are opposed (a broken-symmetry state), so this isn't a true gap between multiplets."}]}, {"charge": -1, "method": "HSE06", "net_spin_μB": 1, "structure": "One Sn lies on a site of W, with 6 S at 2.47 (×2) and 2.53 (×4) Å and 6 W at 3.23 (×2), 3.27 (×2) and 3.31 (×2) Å.", "largest_moments_μB": ["W 0.34", "W 0.34"], "Bader_charges_e": ["Sn +1.69"], "one_electron_levels_in_the_gap_eV": {"HSE06": ["0.32: up, filled, 62% on W, 35% on S", "0.51: up, filled, 61% on W, 36% on S", "0.65: up, filled, 64% on W, 32% on S", "0.55: down, filled, 60% on W, 37% on S", "0.64: down, filled, 63% on W, 34% on S", "1.31: down, empty, 63% on W, 33% on S"], "r²SCAN+rVV10 with spin–orbit coupling": ["0.10: filled", "0.32: filled", "0.35: filled", "0.48 (×2): filled", "0.70: empty"]}, "charge_correction_eV": 0.79, "nearest_atoms": ["Sn 0.00 0.00 0.00", "S 1.65 -0.95 1.58", "S 1.65 -0.95 -1.58", "S -0.03 2.00 -1.56", "S -1.74 -0.98 1.56", "S -1.74 -0.98 -1.56", "S -0.03 2.00 1.56", "W 3.22 0.04 0.00", "W 1.58 -2.81 0.00", "W 1.62 2.85 0.00", "W -1.66 -2.83 0.00", "W -1.62 2.89 0.00", "W -3.31 -0.04 0.00"]}, {"charge": -2, "method": "HSE06", "net_spin_μB": 0, "structure": "One Sn lies on a site of W, with 6 S at 2.50 Å and 6 W at 3.27 Å.", "Bader_charges_e": ["Sn +1.72"], "one_electron_levels_in_the_gap_eV": {"HSE06": ["0.71 (×2): filled, 59% on W, 38% on S", "0.82: filled, 66% on W, 29% on S, 5% on Sn"], "r²SCAN+rVV10 with spin–orbit coupling": ["0.40 (×2): filled", "0.60 (×4): filled"]}, "charge_correction_eV": 3.15, "nearest_atoms": ["Sn 0.00 0.00 -0.01", "S -1.70 -0.98 1.55", "S 0.00 1.96 1.56", "S 1.69 -0.98 1.56", "S 0.00 1.96 -1.57", "S 1.70 -0.98 -1.57", "S -1.70 -0.98 -1.57", "W 1.63 -2.83 0.00", "W 3.27 0.00 0.00", "W 1.63 2.83 0.00", "W -1.64 -2.83 -0.01", "W -1.64 2.84 -0.01", "W -3.28 0.00 -0.01"]}], "run_times": ["r²SCAN+rVV10 single point in our DFT code (48 atoms): 13 s on 4 vCPUs (AMD EPYC).", "r²SCAN+rVV10 rough relaxations of the search, up to eight in turn, in our DFT code, 16 runs (48 atoms): 21 to 552 s each on 4 vCPUs (AMD EPYC).", "relaxations with a learned potential, and not DFT (48 atoms): 14 s on one shared H100.", "relaxations with the learned potential PET-MAD, and not DFT (48 atoms): 169 s on 16 vCPUs (AMD EPYC).", "r²SCAN+rVV10 single point in our DFT code, 6 runs (108 atoms): 21 to 79 s each on 16 vCPUs (AMD EPYC, Intel Xeon).", "r²SCAN+rVV10 relaxation in our DFT code, 8 runs (108 atoms): 34 to 68 s each on 16 vCPUs (AMD EPYC).", "HSE06 single point in our DFT code (108 atoms): 15 s on one H200.", "HSE06 relaxation in our DFT code (108 atoms): 15 s on one H100.", "HSE06 relaxation in our DFT code, 7 runs (108 atoms): 14 to 19 s each on one H200.", "HSE06 search for a lower electronic state in our DFT code, 2 runs (108 atoms): 31 s each on one H200.", "r²SCAN+rVV10 search for a lower electronic state in our DFT code, 5 runs (108 atoms): 131 to 1,688 s each on 16 vCPUs (AMD EPYC).", "screened hybrid single point in our DFT code (108 atoms): 20 s on one H200.", "screened hybrid single point with a search for a lower electronic state in our DFT code, 2 runs (108 atoms): 38 to 72 s each on one H200.", "rev-vdW-DF2 single point in our DFT code (108 atoms): 19 s on 16 vCPUs (AMD EPYC).", "rev-vdW-DF2 relaxation with a search for a lower electronic state in our DFT code, 4 runs (108 atoms): 37 to 182 s each on 16 vCPUs (AMD EPYC, Intel Xeon).", "r²SCAN+rVV10 spin–orbit single point in our DFT code (108 atoms): 9 s on one H200.", "r²SCAN+rVV10 spin–orbit single point with a search for a lower electronic state in our DFT code, 3 runs (108 atoms): 22 to 57 s each on one H200.", "r²SCAN+rVV10 single point in our DFT code (243 atoms): 12 s on one H100.", "r²SCAN+rVV10 relaxation in our DFT code, 3 runs (243 atoms): 20 to 28 s each on one H200.", "screened hybrid single point with a search for a lower electronic state in our DFT code, 2 runs (108 atoms): 70 to 75 s each on one H100.", "r²SCAN+rVV10 spin–orbit single point with a search for a lower electronic state in our DFT code (108 atoms): 34 s on one H100.", "r²SCAN+rVV10 relaxation in our DFT code (243 atoms): 20 s on one H100.", "HSE06 search for a lower electronic state in our DFT code, 2 runs (108 atoms): 34 to 40 s each on one H100."]}